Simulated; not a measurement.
{"formula": "CaV2O6", "space_group": "C2/m", "property": "relaxed structure and ground state", "method": {"name": "LAK", "program": "VASP 6.6.1", "in_general": "The crystal is relaxed with density functional theory in VASP, a plane-wave PAW code, using LAK, a meta-GGA functional, with spin. DFT starts from a learned potential's guess (PET-MAD or PET-OMat) where that lies near the starting structure, and from the starting structure too where the guess goes far. A few collinear magnetic orders are tried wherever a moment survives, and the relaxation keeps the starting symmetry unless such an order lowers it. All this is at 0 K, for perfectly ordered crystals, without zero-point energy, spin–orbit coupling, a Hubbard U or long-range dispersion forces. VASP gives the energies, forces and stresses, and our own optimiser moves the atoms and the cell, with the stress corrected for the finite cutoff."}, "values": {"volume_Å3_per_atom": 14.08, "density_g_per_cm3": 3.12, "formation_energy_eV_per_atom": -2.863, "band_gap_eV": 3.23, "least_direct_gap_eV": 3.28, "magnetic_order": "none"}, "structure": {"cell": {"a": 9.996, "b": 3.657, "c": 7.148, "beta": 104.11}, "sites": [["Ca", "2a", 0, 0, 0], ["V", "4i", 0.2319, 0, 0.6701], ["O", "4i", 0.0822, 0, 0.7223], ["O", "4i", 0.2497, 0, 0.3975], ["O", "4i", 0.3566, 0, 0.8766]], "relaxed_in": "LAK", "starting_structure": "a calculated one from the Materials Project", "before_relaxation": {"space_group": "C2/m", "cell": {"a": 10.053, "b": 3.643, "c": 7.138, "beta": 104.05}, "sites": [["Ca", "2a", 0, 0, 0], ["V", "4i", 0.2327, 0, 0.6695], ["O", "4i", 0.0832, 0, 0.723], ["O", "4i", 0.2498, 0, 0.3978], ["O", "4i", 0.3567, 0, 0.8769]]}}, "notes_on_the_results": {"notes": ["Relaxed CaV₂O₆: space group C2/m, 9 atoms in the primitive cell, 14.08 Å³ per atom, 3.12 g/cm³", "Neighbours: Ca has 6 O (2 at 2.33 and 4 at 2.36 Å) [CaO₆ octahedron, angles 78 to 102°]. V has 5 O (2 at 1.63 to 1.68 and 3 at 1.91 to 2.00 Å, the nearest two 109° apart). O1 has 1 V at 1.63 Å and 1 Ca at 2.33 Å. O2 has 3 V (2 at 1.91 and 1 at 2.00 Å). O3 has 1 V at 1.68 Å and 2 Ca at 2.36 Å. The shortest V–V distance is 3.13 Å, Ca–V 3.61 Å and Ca–Ca 3.66 Å.", "DFT ends in this structure both from the starting structure and from a learned potential's guess.", "Formation energy: −2.863 eV per atom, from fcc Ca (space group Fm-3m), bcc V (space group Im-3m, antiferromagnetic in LAK, unlike the real metal) and O₂ molecules.", "Magnetism: no moments survive from a start with parallel spins.", "Band gap (LAK): 3.23 eV, indirect, from the zone-boundary point k = (1, 0, 0) to the zone-boundary point k = (0.5, 0.5, 0). The least direct gap is 3.28 eV, at the zone-boundary point k = (1, 0, 0). Here k is in the reciprocal axes of the conventional cell."]}, "run_times": {"this_calculation": ["VASP, LAK single point, 3 runs (9 atoms): from 2.6 min (45 k-points, spin-polarised, light settings) to 3.5 min (192 k-points) on 4 vCPUs (AMD EPYC), summing to 8.9 min.", "The learned potential PET-OMat, finite-difference Hessian to precondition DFT's relaxation, 3 runs (9 atoms): 9 to 10 s each on 4 vCPUs, summing to 28 s.", "VASP, LAK relaxation, 3 runs (9 atoms): from 4.7 min (45 k-points, 4 steps) to 9.2 min (36 k-points, 8 steps) on 4 vCPUs (AMD EPYC), summing to 19 min.", "VASP, LAK single point with band energies (9 atoms, 100 k-points, bands at 167 k-points): 8.7 min on 16 vCPUs (AMD EPYC).", "Together these used 4.2 vCPU-hours."]}}